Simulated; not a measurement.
{"formula": "Sc4CoRu3", "space_group": "I4/mmm", "property": "magnetic moments under pressure", "method": {"name": "r²SCAN, from cells of slightly less and more volume with the shape and atoms relaxed, at 0 K", "program": "dft", "known_error": "In our tests of r²SCAN on three strongly magnetic metals, the net moment's fall with pressure was within 12% of the measured one in two of them, but three times too small in YFe₂, and in 29 crystals whose d ln m/d ln V was 1 or more, another meta-GGA found no magnetic order in half, and typically differed by a factor of two in the rest."}, "notes": ["The remaining notes are on the crystal's structure and ground state.", "r²SCAN puts the magnetic metals Cr, Fe and Co too low in energy beside many of their compounds, so one that has been made can seem unstable, most of all where that element is among its competing phases.", "r²SCAN can give a metal moments that are too large, or that the real one lacks, and can choose the wrong order."], "values": {"log_moment_slope_with_log_volume": 2.49, "hydrostatic_bulk_modulus_GPa": 131}, "structure": {"cell": {"a": 4.498, "c": 12.792}, "sites": [["Sc", "8g", 0, 0.5, 0.126], ["Co", "2a", 0, 0, 0], ["Ru", "2b", 0, 0, 0.5], ["Ru", "4e", 0, 0, 0.249]], "relaxed_in": "r²SCAN", "starting_structure": "a calculated one from the Alexandria database"}, "ground_state": {"method": "r²SCAN", "program": "dft", "energy_above_hull_meV_per_atom": 8, "magnetic_order": "antiferromagnetic"}, "notes_on_the_results": {"notes": ["With 2% less and more volume (steps of 0.02 in ln V), and the shape and atoms relaxed, in the same magnetic order, the pressure changes by +2.72 and −2.52 GPa, which is a bulk modulus of 131 GPa. Each 1% of volume changes a by 0.32% and c by 0.36%.", "The integral of the spin density's size, which is 0.29 μB per atom, changes by −5.30% when squeezed and by +4.65% when stretched, so d ln m/d ln V is 2.49."]}, "run_times": {"this_property": ["r²SCAN relaxation in a fixed cell, 7 runs (16 atoms, 400 k-points, spin-polarised): from 49 s (2 steps) to 1.8 min (3 steps) on 16 vCPUs (AMD EPYC), summing to 9.7 min."]}}